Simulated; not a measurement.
{"formula": "InAs", "space_group": "F-43m", "property": "relaxed structure and ground state", "method": {"name": "MS2", "program": "VASP 6.6.1", "in_general": "The crystal is relaxed with density functional theory in VASP, a plane-wave PAW code, using MS2, a meta-GGA functional, with spin. DFT starts from a learned potential's guess (PET-MAD or PET-OMat) where that lies near the starting structure, and from the starting structure too where the guess goes far. A few collinear magnetic orders are tried wherever a moment survives, and the relaxation keeps the starting symmetry unless such an order lowers it. All this is at 0 K, for perfectly ordered crystals, without zero-point energy, spin–orbit coupling, a Hubbard U or long-range dispersion forces. VASP gives the energies, forces and stresses, and our own optimiser moves the atoms and the cell, with the stress corrected for the finite cutoff. In our tests, runs on one structure settled in states up to 0.17 eV per atom apart, and volumes were up to 8% too small."}, "values": {"volume_Å3_per_atom": 28.27, "density_g_per_cm3": 5.57, "formation_energy_eV_per_atom": -0.238, "band_gap_eV": 0.0, "magnetic_order": "none"}, "structure": {"cell": {"a": 6.093}, "sites": [["In", "4a", 0, 0, 0], ["As", "4c", 0.25, 0.25, 0.25]], "relaxed_in": "MS2", "starting_structure": "a measured one from the Crystallography Open Database", "before_relaxation": {"space_group": "F-43m", "cell": {"a": 6.048}, "sites": [["In", "4a", 0, 0, 0], ["As", "4c", 0.25, 0.25, 0.25]]}}, "measured": ["Measured at an unlisted temperature: a = 6.048 Å (Iandelli, Gazzetta Chimica Italiana 71, 58, 1941; COD 1537448). Cells that old were often given in kX units, and so may be 0.2% too short. The relaxed volume is 2.2% larger."], "notes_on_the_results": {"notes": ["Relaxed InAs: space group F-43m, 2 atoms in the primitive cell, 28.27 Å³ per atom, 5.57 g/cm³", "Neighbours: In has 4 As at 2.64 Å [InAs₄ tetrahedron]. As has 4 In at 2.64 Å.", "Formation energy: −0.238 eV per atom, from tetragonal In (space group I4/mmm) and grey As (space group R-3m).", "Magnetism: no moments survive from a start with parallel spins.", "Band gap (MS2): none, or under 0.05 eV, as the valence and conduction bands touch or nearly do. They are at most 0.02 eV apart, and the search goes no further. The density of states at the Fermi level, averaged over about 0.1 eV, is under 0.02 per eV per atom."]}, "run_times": {"this_calculation": ["The learned potential PET-MAD, first guess at the structure, which DFT may not use (2 atoms): 10 s on 4 vCPUs (AMD EPYC).", "VASP, MS2 single point (2 atoms, 5×5×5 k-mesh, spin-polarised, light settings): 42 s on 4 vCPUs (AMD EPYC).", "The learned potential PET-OMat, finite-difference Hessian to precondition DFT's relaxation, 2 runs (2 atoms): 8 to 11 s each on 4 vCPUs.", "VASP, MS2 relaxation, 2 runs (2 atoms, 3 steps): 89 s (1,024 k-points) and 3.2 min (2,000 k-points) on 4 vCPUs (AMD EPYC).", "VASP, MS2 single point with band energies (2 atoms, 9×9×9 k-mesh, bands at 302 k-points): 5.5 min on 4 vCPUs (AMD EPYC).", "Together these used 45 vCPU-minutes."]}}